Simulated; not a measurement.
{"material": "amorphous SiO₂/largely crystalline HfO₂ with an oxide layer of 75% P and 25% Ge", "family": "dipole layers between amorphous silica and largely crystalline hafnia", "design": {"dopant": "P", "codopant": "Ge", "share": 25}, "added_cations_1e14_per_cm2": {"Ge": 1.81, "P": 5.44}, "method": "Learned potentials made this structure. NEP89 quenched the two films, and PET-MAD relaxed them, and then, with every mass set to 25 u, melted the middle of the stack at 5000 K, held it at 3200 K for 4.5 ps, cooled it to 1400 K in 9 ps and then to 100 K, and relaxed it. r²SCAN at 500 eV (PAW, Γ point, dipole correction) then relaxed it for up to 12 steps, towards 0.12 eV/Å. Atoms tagged 0 stayed where the potentials put them, and those tagged 2 moved as one body. The undoped stacks' and crystalline oxides' values were calculated beforehand in the DFT code, with the same PAW files. A threshold shift is the vacuum step of a blank, which is the same stack with a layer of HfO₂, less this stack's. In trials with P alone, no chain of bonds joined the silica to the hafnia in 3 of 16 cells. The shift of such a cell is that of two separate faces with the oxide between them, and not of a bonded gate stack.", "check_against_measurements": "This method missed its check: for six elements, differences between mean shifts were 0.32 V off, where 0.25 was allowed and predicting no change gives 0.44. That supports a large change's direction, and not its size. The other quantities are unchecked. No measured shift was compared for Ge. No measured shift was compared for P.", "limits": "There is no silicon channel, gate metal or fixed charge, and the layer was put at the interface by hand. The potentials have no explicit long-range electrostatics. PET-MAD's energies favour large dipoles more than r²SCAN's do, so it probably exaggerates differences between layers. The slab's free faces can set its gap. The melt's height is fixed by an assumed volume for each oxide, which the added thickness mostly repeats.", "note": "This is one small glass. Its step scatters from glass to glass by 0.6 to 1.2 V, depending on the layer, so only the mean of many is a prediction. A state's shares are as the DFT code divides it among the atoms, and another division would give other shares.", "zero_of_the_shifts": "The blank only adds HfO₂ to HfO₂, which should shift nothing, yet its vacuum step lies 0.26 ± 0.05 V from that of the stack with no layer, for an unknown cause. So the zero of these shifts is unsure by about that much, and those from the blank were mostly more negative than the measured ones. This layer's mean shift is negative from the blank and positive from the stack with no layer, so the calculation doesn't show which way it moves a threshold.", "threshold_shift_of_all_cells_V": {"mean": -0.185, "standard_error": 0.107, "cells": 119, "mean_from_the_stack_with_no_layer": 0.08}, "r2SCAN": {"vacuum_step_hafnia_less_silica_eV": -0.426, "slab_gap_eV": 4.24, "highest_filled_state_shares": {"Si": 0.0, "O": 0.94, "Hf": 0.06, "P": 0.0, "Ge": 0.0}, "lowest_empty_state_shares": {"Si": 0.0, "O": 0.42, "Hf": 0.5, "P": 0.0, "Ge": 0.07}, "threshold_shift_V": -1.267, "largest_force_left_eV_per_angstrom": 0.272, "dopants": {"Ge": {"effective_coordination_number": 4.4, "oxygen_bond_angstrom": 1.801, "share_of_its_oxygens_on_Si": 0.0, "share_of_its_oxygens_on_Hf": 0.89}, "P": {"effective_coordination_number": 3.92, "oxygen_bond_angstrom": 1.535, "share_of_its_oxygens_on_Si": 0.26, "share_of_its_oxygens_on_Hf": 0.61}}, "Si_O_Si_bridges": 44, "oxygens_on_one_Si": 8, "O_O_bonds": 0}, "structure_from_the_learned_potentials": {"cell_angstrom": [10.5, 10.5, 30.0], "elements": "Si O O O O O Si O O O O O Si Si O Si O O O Si O O O Si O Si Si Si O O Si Si O Si Si Si O O O Si Si O Si O O Si O O O O O Si O Si O O O O Si O Si O Si O O O O O O O O O O O O O O O Hf Hf O O O O O Hf Hf Hf Hf O O O O O O O Hf O Hf Hf O Hf O Hf Hf O O O O O Hf O O O O O O Hf O O O Hf O O Hf Hf O Hf O O Hf O Hf Hf O Hf O O O O O O Hf Hf O O O O O O O O P P O O O P O P O O O Ge P O O O O P Ge", "tags": "110111110011111110000100100001110110001000001000001010101010001011100111111222121221212111212211212222212221112112122112121111122212212211122211111111111111111111111111111", "positions_angstrom": [[10.306, 2.208, 11.77], [4.66, 5.486, 12.688], [5.498, 1.942, 7.762], [6.807, 6.191, 11.28], [8.778, 1.976, 12.389], [5.432, 10.367, 11.046], [2.871, 5.888, 9.617], [2.853, 3.601, 12.925], [8.62, 5.064, 6.662], [3.021, 6.167, 7.968], [3.659, 1.195, 12.399], [7.904, 3.937, 10.999], [4.921, 8.985, 10.43], [7.473, 2.942, 12.188], [4.888, 7.835, 11.548], [1.33, 6.216, 14.332], [9.602, 6.011, 11.239], [2.45, 4.68, 5.759], [6.457, 4.384, 7.991], [3.416, 8.642, 6.223], [3.221, 0.674, 7.402], [8.307, 5.849, 9.142], [1.993, 8.897, 7.019], [6.089, 3.212, 6.94], [0.243, 5.439, 15.246], [8.752, 9.887, 7.284], [2.376, 6.126, 6.454], [6.188, 8.374, 7.774], [5.011, 3.895, 5.936], [4.036, 1.771, 9.907], [5.193, 6.249, 11.387], [4.806, 1.323, 11.284], [9.232, 0.253, 5.985], [0.535, 5.249, 11.461], [3.762, 4.669, 13.734], [0.744, 7.982, 7.546], [3.233, 3.182, 7.755], [9.786, 8.64, 7.457], [1.057, 8.051, 9.143], [7.53, 5.58, 7.778], [8.826, 3.444, 6.564], [0.48, 1.343, 7.602], [0.002, 1.269, 6.043], [3.533, 9.895, 5.193], [4.392, 5.542, 10.118], [3.462, 3.5, 6.156], [7.404, 2.807, 6.092], [4.726, 8.61, 7.156], [8.807, 0.345, 8.604], [3.287, 2.171, 5.249], [2.597, 7.159, 10.653], [3.953, 1.818, 8.304], [1.028, 1.597, 12.691], [2.821, 0.724, 5.796], [1.552, 5.05, 10.134], [9.991, 2.781, 5.636], [6.056, 2.249, 11.794], [9.069, 2.975, 8.105], [8.158, 5.513, 10.7], [6.768, 6.92, 7.356], [9.789, 1.638, 8.663], [0.836, 6.633, 6.616], [2.521, 2.027, 13.182], [7.237, 9.408, 7.11], [3.42, 9.2, 9.722], [10.313, 1.774, 10.198], [1.202, 5.979, 12.722], [3.229, 7.18, 5.542], [1.272, 0.677, 5.282], [1.194, 7.764, 14.685], [0.097, 3.773, 11.868], [6.034, 8.532, 9.356], [0.802, 5.645, 20.446], [8.827, 5.251, 21.203], [0.223, 1.477, 18.82], [10.047, 5.285, 24.758], [1.99, 5.291, 24.797], [7.558, 3.542, 22.989], [10.485, 4.705, 17.054], [0.842, 0.035, 24.378], [0.706, 8.393, 20.25], [10.084, 3.534, 22.8], [1.991, 8.784, 24.797], [7.322, 8.942, 17.557], [4.791, 5.297, 24.739], [10.163, 10.431, 20.542], [3.422, 8.789, 23.263], [9.944, 3.66, 20.594], [0.624, 8.987, 16.12], [6.498, 0.463, 18.965], [4.793, 1.796, 24.741], [3.618, 5.158, 21.181], [10.084, 7.036, 22.801], [4.833, 7.041, 22.78], [1.352, 3.309, 20.242], [9.263, 1.797, 21.065], [8.675, 5.292, 23.285], [3.569, 3.66, 19.18], [8.674, 1.792, 23.285], [0.842, 7.037, 24.38], [7.56, 7.044, 22.99], [6.083, 0.045, 24.372], [4.792, 8.794, 24.737], [2.446, 8.79, 19.432], [0.843, 3.536, 24.38], [2.304, 0.037, 22.979], [4.832, 3.54, 22.784], [5.423, 7.923, 16.208], [1.717, 10.496, 15.34], [3.662, 8.798, 21.173], [6.084, 3.543, 24.372], [2.843, 5.603, 14.655], [6.051, 8.606, 20.433], [7.232, 5.294, 24.802], [6.12, 1.792, 21.054], [2.306, 3.54, 22.982], [10.047, 8.793, 24.757], [5.478, 9.812, 17.303], [4.179, 10.014, 18.841], [1.994, 1.786, 24.797], [3.649, 1.705, 20.914], [6.084, 7.044, 24.369], [9.06, 4.45, 18.606], [1.702, 0.133, 20.174], [4.907, 7.036, 20.691], [5.01, 3.371, 20.646], [6.178, 1.202, 16.758], [3.423, 1.789, 23.265], [7.234, 1.796, 24.807], [7.556, 0.046, 22.991], [2.31, 1.865, 19.271], [7.232, 8.796, 24.803], [3.422, 5.292, 23.265], [5.248, 10.481, 20.683], [2.303, 7.039, 22.978], [8.674, 8.795, 23.283], [8.969, 8.876, 21.279], [10.461, 2.866, 16.474], [4.125, 10.459, 15.912], [4.831, 0.042, 22.784], [10.052, 1.786, 24.753], [10.082, 0.033, 22.798], [9.825, 7.051, 20.734], [7.066, 4.931, 18.325], [2.631, 1.489, 17.233], [6.231, 5.894, 14.879], [3.287, 6.844, 19.402], [9.785, 0.05, 16.272], [4.919, 3.845, 14.644], [6.054, 5.318, 20.017], [1.584, 5.026, 18.028], [7.474, 6.421, 16.932], [6.047, 6.56, 16.36], [2.86, 0.818, 15.874], [6.266, 2.999, 18.643], [1.888, 8.83, 17.555], [7.188, 3.854, 13.58], [6.398, 4.287, 14.851], [7.076, 3.86, 16.106], [6.831, 1.663, 18.059], [8.312, 1.909, 17.91], [9.633, 7.956, 17.105], [2.924, 1.945, 14.781], [2.391, 5.098, 19.676], [2.05, 8.564, 10.271], [1.394, 9.388, 11.268], [5.281, 5.605, 17.271], [8.49, 7.302, 19.157], [9.246, 9.734, 18.851], [8.644, 8.49, 18.162], [9.919, 1.415, 17.269]]}, "structure_after_r2SCAN": {"cell_angstrom": [10.5, 10.5, 30.0], "elements": "Si O O O O O Si O O O O O Si Si O Si O O O Si O O O Si O Si Si Si O O Si Si O Si Si Si O O O Si Si O Si O O Si O O O O O Si O Si O O O O Si O Si O Si O O O O O O O O O O O O O O O Hf Hf O O O O O Hf Hf Hf Hf O O O O O O O Hf O Hf Hf O Hf O Hf Hf O O O O O Hf O O O O O O Hf O O O Hf O O Hf Hf O Hf O O Hf O Hf Hf O Hf O O O O O O Hf Hf O O O O O O O O P P O O O P O P O O O Ge P O O O O P Ge", "tags": "110111110011111110000100100001110110001000001000001010101010001011100111111222121221212111212211212222212221112112122112121111122212212211122211111111111111111111111111111", "positions_angstrom": [[10.324, 2.059, 11.744], [4.655, 5.266, 12.583], [5.498, 1.942, 7.762], [6.828, 6.05, 11.281], [8.781, 1.787, 12.279], [5.449, 10.248, 11.031], [2.878, 5.796, 9.588], [2.832, 3.391, 12.872], [8.62, 5.064, 6.662], [3.021, 6.167, 7.968], [3.667, 1.017, 12.349], [7.938, 3.807, 10.918], [4.923, 8.865, 10.442], [7.501, 2.774, 12.076], [4.9, 7.692, 11.535], [1.407, 5.994, 14.22], [9.642, 5.864, 11.217], [2.45, 4.68, 5.759], [6.457, 4.384, 7.991], [3.416, 8.642, 6.223], [3.221, 0.674, 7.402], [8.313, 5.822, 9.141], [1.993, 8.897, 7.019], [6.089, 3.212, 6.94], [0.316, 5.188, 15.088], [8.752, 9.887, 7.284], [2.376, 6.126, 6.454], [6.188, 8.374, 7.774], [5.011, 3.895, 5.936], [4.031, 1.694, 9.894], [5.211, 6.109, 11.352], [4.81, 1.2, 11.248], [9.232, 0.253, 5.985], [0.567, 5.075, 11.397], [3.781, 4.444, 13.644], [0.744, 7.982, 7.546], [3.233, 3.182, 7.755], [9.786, 8.64, 7.457], [1.051, 8.038, 9.14], [7.53, 5.58, 7.778], [8.826, 3.444, 6.564], [0.48, 1.343, 7.602], [0.002, 1.269, 6.043], [3.533, 9.895, 5.193], [4.411, 5.469, 10.049], [3.462, 3.5, 6.156], [7.404, 2.807, 6.092], [4.726, 8.61, 7.156], [8.807, 0.345, 8.604], [3.287, 2.171, 5.249], [2.573, 7.047, 10.622], [3.953, 1.818, 8.304], [1.026, 1.414, 12.638], [2.821, 0.724, 5.796], [1.572, 4.911, 10.054], [9.991, 2.781, 5.636], [6.066, 2.134, 11.689], [9.069, 2.975, 8.105], [8.186, 5.398, 10.681], [6.768, 6.92, 7.356], [9.789, 1.638, 8.663], [0.836, 6.633, 6.616], [2.516, 1.82, 13.141], [7.237, 9.408, 7.11], [3.426, 9.095, 9.741], [10.372, 1.702, 10.159], [1.334, 5.76, 12.609], [3.229, 7.18, 5.542], [1.272, 0.677, 5.282], [1.207, 7.544, 14.479], [0.102, 3.622, 11.844], [6.039, 8.454, 9.356], [0.943, 5.053, 20.117], [8.963, 4.58, 20.981], [0.227, 1.632, 18.536], [10.108, 4.649, 24.566], [2.051, 4.654, 24.605], [7.619, 2.906, 22.797], [10.56, 4.304, 16.825], [0.903, -0.601, 24.186], [0.809, 7.803, 20.172], [10.145, 2.898, 22.609], [2.052, 8.148, 24.605], [7.321, 8.514, 17.502], [4.853, 4.66, 24.547], [10.185, 9.72, 20.479], [3.483, 8.153, 23.071], [10.028, 2.894, 20.335], [0.608, 8.668, 15.971], [6.418, 0.084, 18.721], [4.854, 1.16, 24.549], [3.71, 4.662, 20.984], [10.145, 6.4, 22.609], [4.894, 6.405, 22.589], [1.396, 2.554, 20.512], [9.278, 1.094, 20.88], [8.736, 4.656, 23.093], [3.565, 3.17, 19.046], [8.736, 1.156, 23.093], [0.903, 6.401, 24.188], [7.621, 6.408, 22.798], [6.144, -0.592, 24.181], [4.853, 8.158, 24.545], [2.481, 8.302, 19.222], [0.905, 2.9, 24.188], [2.365, -0.6, 22.787], [4.893, 2.904, 22.592], [5.502, 7.626, 15.934], [1.711, 10.181, 15.191], [3.688, 8.226, 20.965], [6.146, 2.907, 24.18], [2.919, 5.405, 14.589], [6.142, 8.104, 20.357], [7.293, 4.658, 24.61], [6.201, 1.264, 20.89], [2.368, 2.904, 22.79], [10.108, 8.156, 24.565], [5.509, 9.424, 17.064], [4.268, 9.366, 18.617], [2.055, 1.15, 24.605], [3.752, 1.088, 20.652], [6.146, 6.408, 24.178], [9.086, 4.106, 18.252], [1.607, -0.366, 19.762], [4.987, 6.526, 20.518], [5.084, 2.831, 20.469], [6.251, 0.829, 16.501], [3.484, 1.153, 23.073], [7.296, 1.16, 24.615], [7.617, -0.59, 22.799], [2.283, 1.471, 19.162], [7.293, 8.159, 24.611], [3.484, 4.655, 23.073], [5.317, 9.962, 20.5], [2.365, 6.403, 22.786], [8.735, 8.159, 23.092], [9.016, 8.183, 21.093], [10.306, 2.554, 16.01], [4.131, 10.12, 15.706], [4.892, -0.594, 22.592], [10.113, 1.15, 24.562], [10.144, -0.604, 22.606], [9.927, 6.368, 20.524], [7.13, 4.56, 18.103], [2.656, 1.054, 17.127], [6.23, 5.571, 14.713], [3.382, 6.347, 19.138], [9.794, -0.268, 16.211], [4.928, 3.532, 14.47], [6.126, 4.839, 19.833], [1.701, 4.401, 17.782], [7.517, 6.073, 16.7], [6.086, 6.261, 16.187], [2.865, 0.471, 15.739], [6.243, 2.603, 18.442], [1.862, 8.316, 17.36], [7.245, 3.613, 13.488], [6.392, 3.986, 14.727], [7.019, 3.522, 15.992], [6.815, 1.283, 17.843], [8.303, 1.523, 17.798], [9.614, 7.586, 16.872], [2.91, 1.673, 14.723], [2.561, 4.712, 19.388], [2.052, 8.469, 10.288], [1.422, 9.266, 11.319], [5.289, 5.371, 17.126], [8.575, 6.797, 18.944], [9.328, 9.251, 18.715], [8.674, 8.038, 18.004], [9.901, 1.209, 17.028]]}, "run_times": ["melt and quench of 2 cells with the learned potential PET-MAD, 64 runs (171 atoms): 2,592 to 8,457 s each on 4 vCPUs (AMD EPYC, Intel Xeon).", "r²SCAN relaxation, 127 runs (171 atoms): 116 to 1,870 s each on 16 vCPUs (AMD EPYC, Intel Xeon).", "HSE06 single point, 4 runs (171 atoms): 499 to 594 s each on 16 vCPUs (AMD EPYC)."]}